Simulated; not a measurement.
{"formula": "C10H14N2O8P2Zn2", "space_group": "P2_1/c", "property": "surface energy and band edges", "of": {"face": "(2 0 -1)", "termination": "H (out of C2H), with O (out of CH2O2) at 0.44 Å, H (out of HNO) at 0.82 Å, P (out of CP) at 1.01 Å, HO (out of ZnCH3O) at 1.29 Å, ZnCH2 (out of ZnCH3O) at 1.55 Å, C (out of CP) at 1.76 Å, NO (out of HNO) at 2.00 Å, CH2O (out of CH2O2) at 2.23 Å, C2H at 2.66 Å, 2 C (out of C2H) at 2.88 Å and CH2O2 at 3.26 Å beneath it as cut"}, "method": {"name": "r²SCAN+rVV10 on a slab, with HSE06 for the band edges that are marked so", "program": "dft", "known_error": "In our tests on ten faces, ionisation energies were on average 0.4 eV off in HSE06 and 0.8 in r²SCAN, and up to 1.1 and 1.7 too low (MgO), and seven faces' affinities 0.3 and 0.4 eV off on average, and up to 0.9 and 1.2; the surface energy is untested."}, "notes": ["The band edges are the crystal's own, and leave out the face's states in the gap.", "Layers, chains or molecules can stay where the learned potential left them, with forces under the limit, so the outer atoms' moves are unsure.", "The cut isn't flat, but goes round some atoms.", "The slab is bare and stoichiometric. A learned potential (PET-OMat) chose its cut and starting positions, from which r²SCAN+rVV10 relaxed it, with its middle held. A reconstruction may have been missed.", "The remaining notes are on the crystal's structure and ground state.", "The gap in r²SCAN+rVV10 is typically 20 to 30% too narrow, by our tests."], "caution": "Some of these results are doubtful; see the notes after them.", "values": {"surface_energy_J_per_m2": 0.3, "ionisation_energy_eV": 6.85, "electron_affinity_eV": 3.82, "ionisation_energy_hse06_eV": 7.69, "electron_affinity_hse06_eV": 3.49, "gap_at_face_eV": 2.07, "filled_surface_states_above_valence_top_eV": 0.57, "empty_surface_states_below_conduction_bottom_eV": 0.39, "tensile_surface_stress_averaged_over_directions_N_per_m": 0.0, "outer_atoms_move_out_from_slab_middle_A": {"H": 0.18}}, "structure": {"cell": {"a": 11.209, "b": 5.072, "c": 16.4, "beta": 123.74}, "sites": [["N", "4e", 0.1903, 0.2025, 0.2478], ["H", "4e", 0.0542, 0.2454, 0.901], ["H", "4e", 0.0893, 0.5985, 0.7713], ["H", "4e", 0.1579, 0.1409, 0.5385], ["H", "4e", 0.2618, 0.6719, 0.5315], ["H", "4e", 0.2835, 0.0086, 0.7112], ["H", "4e", 0.4763, 0.5721, 0.7405], ["H", "4e", 0.4717, 0.6388, 0.8285], ["Zn", "4e", 0.3275, 0.2209, 0.8915], ["C", "4e", 0.0201, 0.5832, 0.6197], ["C", "4e", 0.0388, 0.0435, 0.0517], ["C", "4e", 0.0979, 0.0002, 0.2161], ["C", "4e", 0.1348, 0.255, 0.0857], ["C", "4e", 0.2077, 0.1713, 0.6832], ["P", "4e", 0.339, 0.6984, 0.9991], ["O", "4e", 0.2677, 0.072, 0.4623], ["O", "4e", 0.3251, 0.6459, 0.4148], ["O", "4e", 0.4587, 0.7199, 0.7705], ["O", "4e", 0.4926, 0.6749, 0.0885]], "relaxed_in": "r²SCAN+rVV10", "starting_structure": "a measured one from the Crystallography Open Database", "slab": {"atoms": 228, "thickness_A": 16.3, "surface_cell": {"a": 5.07, "b": 28.16, "gamma": 90.0}}}, "ground_state": {"method": "r²SCAN+rVV10", "program": "dft", "energy_above_hull_meV_per_atom": 185, "magnetic_order": "none"}, "notes_on_the_results": {"notes": ["Relaxing moves H atoms by up to 2.4 Å, so the values are of a face that has rearranged, and may no longer end as it was cut.", "The cut breaks 1.4 N–Zn (2.01 Å) bonds per nm², besides 1.4 H···O (1.97 Å) hydrogen bonds, for the two new faces together."]}, "run_times": {"this_property": ["The learned potential PET-OMat, first guess at the structure, which DFT may not use (76 atoms): 21 s on 4 vCPUs (AMD EPYC).", "The learned potential PET-OMat, screening and relaxations of candidate slabs, 6 runs: from 12 s (at most 128 atoms) to 24 min (at most 200 atoms, 5 faces) on 16 vCPUs (AMD EPYC), summing to 52 min.", "r²SCAN+rVV10 single point, 14 runs: from 8 s (76 atoms, 3 k-points, cell with vacuum) to 2.5 min (228 atoms, 8 k-points, cell with vacuum) on 16 vCPUs, summing to 9.4 min.", "r²SCAN+rVV10 relaxation in a fixed cell, 6 runs (cell with vacuum): from 63 s (76 atoms, 8 k-points, 11 steps) to 4.4 min (228 atoms, 4 k-points, 21 steps) on 16 vCPUs (AMD EPYC), summing to 15 min.", "r²SCAN+rVV10 single point with band energies, 5 runs: from 6 s (76 atoms, 12 k-points, bands at 1 k-point) to 3.2 min (228 atoms, 4 k-points, bands at 13 k-points, cell with vacuum) on 16 vCPUs, summing to 8.6 min.", "HSE06 single point with band energies (76 atoms, 8 k-points, bands at 3 k-points): 29 s on 32 vCPUs (AMD EPYC).", "HSE06 single point, 3 runs (3 k-points, cell with vacuum): from 77 s (76 atoms) to 4.2 min (152 atoms) on 16 vCPUs, summing to 8.6 min.", "Together these used 25 vCPU-hours.", "These runs were for 3 cuts of its faces together."]}}